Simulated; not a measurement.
{"formula": "ZnGeP2", "space_group": "I-42d", "property": "the gap in a hybrid made for molecules, with unscreened exchange at long range", "method": {"name": "a long-range corrected hybrid, starting from the crystal as relaxed in r²SCAN", "program": "dft", "settings": {"hybrid": "LC-wPBE"}, "run_in": "LC-ωPBE", "as_run": ["The DFT code calculated the crystal as relaxed in r²SCAN, with no atom moved, in LC-ωPBE, which has no exact exchange at short range and 100% at long range, on PBE."], "in_general": "CAM-B3LYP (Yanai et al., 2004) and LC-ωPBE (Vydrov and Scuseria, 2006) lack a crystal's screening. Spin–orbit coupling and zero-point motion are left out. Allowing for those, in our tests CAM-B3LYP's gaps were 1 to 3 eV too wide in semiconductors and main-group oxides, and LC-ωPBE's 4 to 5, reaching 5 and 7 with partly filled d shells. CAM-B3LYP was within about 1 eV in alkali halides and alkaline-earth fluorides. The DFT code gives the levels and the moments. Our own scripts find the band edges, taking levels between the k-mesh's points from a like hybrid of shorter range."}, "notes": ["The DFT code calculated the crystal as relaxed in r²SCAN, with no atom moved, in LC-ωPBE, which has no exact exchange at short range and 100% at long range, on PBE."], "values": {"band_gap_by_LC-ωPBE_in_eV": 6.19}, "structure": {"cell": {"a": 5.447, "c": 10.73}, "sites": [["Zn", "4a", 0, 0, 0], ["Ge", "4b", 0, 0, 0.5], ["P", "8d", 0.2542, 0.25, 0.125]], "relaxed_in": "r²SCAN", "starting_structure": "a measured one from the Crystallography Open Database"}, "notes_on_the_results": {"notes": ["Band gap (LC-ωPBE): 6.19 eV, indirect, from Γ to a point near k = (0.14, 0, 1). The least direct gap is 6.32 eV, at Γ. r²SCAN's own gap is 1.43 eV, and its least direct gap is 1.63 eV. Here k is in the reciprocal axes of the conventional cell."]}, "run_times": {"this_calculation": ["LC-ωPBE single point (8 atoms, 5×5×5 k-mesh): 30 s on 16 vCPUs (Intel Xeon).", "The DFT code, double-range-separated hybrid single point with band energies (8 atoms, 5×5×5 k-mesh, bands at 4 k-points): 46 s on 16 vCPUs (AMD EPYC).", "Together these used 20 vCPU-minutes."]}}